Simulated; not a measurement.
{"formula": "CrMnCo2", "space_group": "I4/mmm", "property": "orbital make-up of the electronic states", "method": {"name": "r²SCAN, with Löwdin's projections of the states", "program": "our DFT code", "known_error": "In our tests on 61 crystals, our DFT code and VASP agreed within 0.05 eV on a centre and 1 point on a share nine times in ten, but another choice of orbitals often changes a share by 10 to 60% of itself, and typically moves a centre by 0.1 eV, or by 0.3 for an early metal's d and 0.7 for a metal's p."}, "notes": ["Our DFT code projects the states on free atoms' orbitals, made orthogonal by Löwdin's method, and our own script averages over energy, so counts and shares are approximate.", "A shell's centre is the mean energy of the middle 80% of its filled states, over all its element's atoms, and its marks are the means around their 10% and 90% points. Its count includes its share of the bonds, so a formally empty shell has one too.", "Energies are from the Fermi level, and states are counted down to −12 eV, or −17 for Cr 3d. A shell may have gaps between its marks, so its centre is a mean and needn't be a level. Weight in a distant band can pull a mark far out, and the centre too.", "Densities of states are of both spins, and are converged to about 5%, except beside narrow peaks and in dips. Those at the Fermi level are averaged over about 0.1 eV, so beside a steep edge they take in its tail.", "The rest of the states lies in shells that aren't named, such as most elements' outer s, or in no orbital, as between the atoms. Most metals' empty p shells aren't projected on, so their neighbours' counts and shares take in part of that weight.", "The remaining notes are on the crystal's structure and ground state.", "r²SCAN puts the magnetic metals Cr, Fe and Co too low in energy beside many of their compounds, so one that has been made can seem unstable, most of all where that element is among its competing phases.", "r²SCAN can give a metal moments that are too large, or that the real one lacks, and can choose the wrong order."], "caution": "The crystal's structure or ground state is in some doubt; see the notes after the results.", "structure": {"cell": {"a": 3.524, "c": 7.743}, "sites": [["Cr", "2a", 0, 0, 0], ["Mn", "2b", 0, 0, 0.5], ["Co", "4d", 0, 0.5, 0.25]], "relaxed_in": "r²SCAN", "starting_structure": "a calculated one from the Alexandria database"}, "values": {"filled_shells": {"Cr 3d": {"electrons_per_atom": 5.1, "centre_eV": -2.15, "lower_mark_eV": -4.3, "upper_mark_eV": -0.6}, "Mn 3d": {"electrons_per_atom": 5.7, "centre_eV": -2.91, "lower_mark_eV": -4.5, "upper_mark_eV": -1.1}, "Co 3d": {"electrons_per_atom": 7.8, "centre_eV": -2.31, "lower_mark_eV": -4.2, "upper_mark_eV": -0.7}}, "states_at_the_fermi_level_per_eV_per_atom": 0.74, "mean_states_per_eV_per_atom_in_ranges_from_the_fermi_level": {"−1.5 to 0 eV": 1.28, "−0.3 to 0 eV": 0.9, "0 to 0.3 eV": 0.47, "0 to 1.5 eV": 0.59}, "shares_at_the_fermi_level_percent": {"Co 3d": 52, "Cr 3d": 19, "Mn 3d": 11, "the rest": 18}, "states_at_the_fermi_level_per_eV_per_atom_of_its_element": {"Cr 3d": 0.55, "Mn 3d": 0.33, "Co 3d": 0.77}}, "ground_state": {"method": "r²SCAN", "program": "our DFT code", "energy_above_hull_meV_per_atom": 152, "magnetic_order": "antiferromagnetic"}, "notes_on_the_results": {"notes": ["Within 1.5 eV of the Fermi level the density of states, per eV and atom and averaged over about 0.1 eV, is highest (1.94) at −0.90 eV. Within 1.5 eV of the Fermi level it is lowest (0.26) at +0.40 eV.", "The remaining notes are on the crystal's structure and ground state.", "Another structure of this formula, one from Alexandria in space group P4/mmm, lies 11 meV per atom below the crystal.", "In its magnetic order, a distortion shifts atoms by up to 0.08 Å, which is averaged out in the structure that is given."]}, "run_times": {"this_property": ["Our DFT code, r²SCAN single point with density of states (8 atoms, 500 k-points, 3,249-point k-mesh for the density of states, spin-polarised): 91 s on 16 vCPUs (Intel Xeon)."]}}